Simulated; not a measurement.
{"formula": "CaMnO2", "space_group": "P2_1/m", "property": "band gap", "method": {"name": "HSE06, without phonons or spin–orbit coupling", "program": "dft", "known_error": "In our tests on eight chalcogenides of divalent manganese, HSE06 missed the measured gap by 0.3 eV on average, and was about 1 eV too narrow in the one oxide."}, "notes": ["Whether the gap is direct is judged in the zone of the magnetic cell, which is twice as large as the crystal's primitive cell and folds its bands.", "Excitations within a partly filled d shell can absorb light far below this gap.", "The remaining notes are on the crystal's structure and ground state.", "r²SCAN+U can choose the wrong magnetic order, or give one to a crystal that really has none."], "caution": "The crystal's structure or ground state is in some doubt; see the notes after the results.", "values": {"band_gap_eV": 3.71, "gap_type": "indirect", "least_direct_gap_eV": 4.06, "sizes_of_the_largest_moments_within_atomic_spheres_μB": {"Mn": 4.28}}, "structure": {"cell": {"a": 7.972, "b": 3.284, "c": 8.003, "beta": 109.94}, "sites": [["Ca", "2e", 0.0648, 0.25, 0.1868], ["Ca", "2e", 0.8017, 0.25, 0.4297], ["Mn", "2e", 0.3197, 0.25, 0.9443], ["Mn", "2e", 0.5633, 0.25, 0.6886], ["O", "2e", 0.0678, 0.25, 0.6932], ["O", "2e", 0.3255, 0.25, 0.4388], ["O", "2e", 0.5536, 0.25, 0.1794], ["O", "2e", 0.8005, 0.25, 0.936]], "relaxed_in": "r²SCAN+U (U = 1.7 eV on Mn)", "starting_structure": "a calculated one from the Materials Project"}, "ground_state": {"method": "r²SCAN+U", "program": "dft", "energy_above_hull_meV_per_atom": 23, "band_gap_eV": 2.88, "magnetic_order": "antiferromagnetic"}, "notes_on_the_results": {"notes": ["The remaining notes are on the crystal's structure and ground state.", "In its magnetic order, a distortion shifts atoms by up to 0.03 Å, which is averaged out in the structure that is given."]}, "run_times": {"this_property": ["HSE06 single point with band energies (32 atoms, 24 k-points, bands at 4 k-points, spin-polarised): 76 s on 16 vCPUs (AMD EPYC)."]}}